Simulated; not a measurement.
{"formula": "Ni", "space_group": "R-3m", "property": "orbital make-up of the electronic states", "method": {"name": "r²SCAN, with Löwdin's projections of the states", "program": "our DFT code", "known_error": "In our tests on 61 crystals, our DFT code and VASP agreed within 0.05 eV on a centre and 1 point on a share nine times in ten, but another choice of orbitals often changes a share by 10 to 60% of itself, and typically moves a centre by 0.1 eV, or by 0.3 for an early metal's d and 0.7 for a metal's p."}, "notes": ["Our DFT code projects the states on free atoms' orbitals, made orthogonal by Löwdin's method, and our own script averages over energy, so counts and shares are approximate.", "A shell's centre is the mean energy of the middle 80% of its filled states, over all its element's atoms, and its marks are the means around their 10% and 90% points. Its count includes its share of the bonds, so a formally empty shell has one too.", "Energies are from the Fermi level, and states are counted down to −12 eV. A shell may have gaps between its marks, so its centre is a mean and needn't be a level. Weight in a distant band can pull a mark far out, and the centre too.", "Densities of states are of both spins, and are converged to about 5%, except beside narrow peaks and in dips. Those at the Fermi level are averaged over about 0.1 eV, so beside a steep edge they take in its tail.", "The rest of the states lies in shells that aren't named, such as most elements' outer s, or in no orbital, as between the atoms. Most metals' empty p shells aren't projected on, so their neighbours' counts and shares take in part of that weight.", "The remaining notes are on the crystal's structure and ground state.", "r²SCAN can give a metal moments that are too large, or that the real one lacks, and can choose the wrong order."], "caution": "The crystal's structure or ground state is in some doubt; see the notes after the results.", "structure": {"cell": {"a": 2.458, "c": 18.169}, "sites": [["Ni", "3a", 0, 0, 0], ["Ni", "6c", 0, 0, 0.2226]], "relaxed_in": "r²SCAN", "starting_structure": "a calculated one from the Alexandria database"}, "values": {"filled_shells": {"Ni 3d": {"electrons_per_atom": 8.8, "centre_eV": -2.41, "lower_mark_eV": -4.4, "upper_mark_eV": -0.8}}, "states_at_the_fermi_level_per_eV_per_atom": 0.88, "mean_states_per_eV_per_atom_in_ranges_from_the_fermi_level": {"−1.5 to 0 eV": 1.77, "−0.3 to 0 eV": 0.97, "0 to 0.3 eV": 1.46, "0 to 1.5 eV": 0.7}, "shares_at_the_fermi_level_percent": {"Ni 3d": 90, "the rest": 10}, "states_at_the_fermi_level_per_eV_per_atom_of_its_element": {"Ni 3d": 0.8}}, "ground_state": {"method": "r²SCAN", "program": "our DFT code", "energy_above_hull_meV_per_atom": 20, "magnetic_order": "ferromagnetic"}, "notes_on_the_results": {"notes": ["Within 1.5 eV of the Fermi level the density of states, per eV and atom and averaged over about 0.1 eV, is highest (3.26) at −1.15 eV. Within 1.5 eV of the Fermi level it is lowest (0.29) at the upper end of that range.", "The remaining notes are on the crystal's structure and ground state.", "Another structure of this formula, a measured one (COD 9013024) in space group Fm-3m, lies 20 meV per atom below the crystal."]}, "run_times": {"this_property": ["Our DFT code, r²SCAN single point with density of states (3 atoms, 17×17×17 k-mesh, 31×31×31 k-mesh for the density of states, spin-polarised): 39 s on 16 vCPUs (AMD EPYC)."]}}